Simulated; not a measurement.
{"formula": "BiPdSe", "space_group": "F-43m", "property": "relaxed structure and formation energy", "method": {"name": "r²SCAN", "program": "dft", "known_error": "On compounds other than oxides and halides in our tests, it missed measured formation enthalpies by 0.06 eV per atom and volumes by 1.6% on average. Its competing phases and elements may have used any of our builds. Put on one zero, their energies agreed within 0.13 meV per atom in nine of ten, but about one magnetic run in fifty ended in another state."}, "notes": ["A learned potential took the relaxation's first steps, and DFT finished it. No distortion of lower symmetry was looked for, except any that an order of spins or orbitals brings, so the crystal may be unstable against one.", "The values with spin–orbit coupling rest on a further run, with no atom moved. All the others leave it out. In our tests on four compounds of Pb, formation energies lay 0.12 eV per atom below measured enthalpies on average without the coupling, and 0.03 below with it.", "The hull is built from a list of measured and predicted phases of these elements, in the same method. Most of those were relaxed by a learned potential and then loosely by DFT, which in a few left the potential's cell as it was.", "In our tests the cohesive energies of 22 transition metals missed by 0.4 eV per atom on average, and a compound carries its elements' errors in proportion.", "Without spin–orbit coupling, which lowers free atoms of Tl, Pb, Bi and Po, the cohesive energy is too high.", "The states at the Fermi level are averaged over about 0.1 eV."], "values": {"formation_energy_eV_per_atom": -0.235, "energy_above_hull_meV_per_atom": 170, "cohesive_energy_eV_per_atom": 3.21, "band_gap_eV": 0.0, "states_at_fermi_level_per_eV_per_atom": 0.28, "unenhanced_sommerfeld_coefficient_mJ_per_K2_per_mol_of_atoms": 0.66, "density_g_per_cm3": 9.29, "volume_Å3_per_atom": 23.49, "magnetic_order": "none", "formation_energy_with_spin_orbit_eV_per_atom": -0.202, "band_gap_with_spin_orbit_eV": 0.0, "states_at_fermi_level_with_spin_orbit_per_eV_per_atom": 0.34, "dimensions_of_bonding": 3, "is_polar": false, "nearest_neighbours_Å": {"Bi–Pd": 2.84, "Pd–Se": 2.84}, "neighbours": {"Bi": "4 Pd at 2.84 Å and 6 Se at 3.28 Å", "Pd": "4 Bi at 2.84 Å and 4 Se at 2.84 Å [PdSe₄ tetrahedron]", "Se": "4 Pd at 2.84 Å and 6 Bi at 3.28 Å"}, "lowest_mixture_of_other_formulas": [{"formula": "Pd3Bi2Se2", "space_group": "C2/m", "share_of_atoms": 0.667, "formation_energy_eV_per_atom": -0.374, "structure_is_from": "the Materials Project"}, {"formula": "Bi2Se3", "space_group": "R-3m", "share_of_atoms": 0.238, "formation_energy_eV_per_atom": -0.431, "structure_is_from": "the Materials Project"}, {"formula": "PdBi", "space_group": "P6_3/mmc", "share_of_atoms": 0.095, "formation_energy_eV_per_atom": -0.298, "structure_is_from": "the Materials Project"}], "energy_above_that_mixture_meV_per_atom": 145}, "measured": ["Measured on PdBiSe (P213): band gap 0 eV (a metal, no gap).", "Measured on BiPdSe (C2): band gap 0 eV (a metal, no gap).", "Measured on PdBiSe (padmaite, P213): density 9.86 g/cm³.", "Measured on PdBiSe (padmaite, P213): density 9.86 g/cm³ (calculated from X-ray cell)."], "structure": {"cell": {"a": 6.556}, "sites": [["Bi", "4a", 0, 0, 0], ["Pd", "4c", 0.25, 0.25, 0.25], ["Se", "4b", 0.5, 0.5, 0.5]], "relaxed_in": "r²SCAN", "before_relaxation": {"source": "a calculated one from the Alexandria database", "space_group": "F-43m", "cell": {"a": 6.593}, "sites": [["Bi", "4a", 0, 0, 0], ["Pd", "4c", 0.25, 0.25, 0.25], ["Se", "4b", 0.5, 0.5, 0.5]]}}, "notes_on_the_results": {"notes": ["Through its 6 Se, Bi shares faces with 4 Pd, edges with 12 Bi, and corners with 6 Bi (Bi–Se–Bi 180°) and 12 Pd. Through its 4 Se, Pd shares faces with 4 Bi, and corners with 12 Bi and 12 Pd (Pd–Se–Pd 109°).", "The formation energy is relative to rhombohedral Bi, fcc Pd (ferromagnetic in r²SCAN, unlike the real metal; the moments lower that metal by about 10 meV per Pd atom) and trigonal Se.", "The crystal lies 170 meV per atom above another structure of this formula, one from the Materials Project in space group P2_13. That structure has a formation energy of −0.405 eV per atom and 22.9 Å³ per atom, and is listed with 12 atoms in its primitive cell. On its own mesh of k-points, that structure's gap is zero in r²SCAN. The Materials Project or the COD lists a sample in that space group.", "No lower state came from starting with parallel spins."]}, "run_times": {"relaxation_and_ground_state": ["The learned potential PET-MAD, first guess at the structure, which DFT may not use (3 atoms): 14 s on 4 vCPUs (AMD EPYC).", "r²SCAN single point, 4 runs (3 atoms): from 6 s (5×5×5 k-mesh, spin-polarised) to 9 s (432 k-points, spin-polarised, light settings) on 4 vCPUs (Intel Xeon), summing to 29 s.", "r²SCAN relaxation, 2 runs (3 atoms): 13 s (8×8×8 k-mesh, 4 steps) and 20 s (14×14×14 k-mesh, 3 steps) on 4 vCPUs (Intel Xeon).", "r²SCAN single point with band energies (3 atoms, 9×9×9 k-mesh, bands at 108 k-points): 9 s on 4 vCPUs (Intel Xeon).", "r²SCAN single point with density of states (3 atoms, 2,000 k-points): 21 s on 4 vCPUs (Intel Xeon).", "r²SCAN+SOC single point with density of states (3 atoms, 2,000 k-points): 14 s on 16 vCPUs (Intel Xeon).", "Together these used 11 vCPU-minutes."]}}